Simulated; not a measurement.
{"formula": "C4H6NiO6", "space_group": "P2_1/c", "property": "dielectric response", "method": {"name": "r²SCAN+U+rVV10 (U = 2.4 eV on Ni) finite displacements for the vibrations and the Born charges, by forces and Berry phases, and HSE06 perturbation theory for the electronic permittivity, at 0 K, in its magnetic order", "program": "dft", "known_error": "In our tests of this method on magnetic insulators in which HSE06 gave a value, most of them with a U, the electronic permittivity was typically 5% from the measured one (12 crystals, whose mean errors reached 10%), and the static one typically 7% (15, many measured at room temperature, whose mean errors reached 21%), but no tested crystal was molecular or hydrogen-bonded or was made of layers or chains."}, "notes": ["Perturbation theory here doesn't take r²SCAN with spin, so the electronic permittivity is HSE06's, on the same structure.", "Harmonic stretches of bonds to H lie several per cent above the real ones.", "Any group that turns in the real crystal, and would add to the static permittivity, is held here in one orientation.", "The indices and the reflectance, at normal incidence, hold well below the gap and above the vibrations, and the polarisability is by Clausius and Mossotti's relation. A single permittivity is a mean over directions, and the single index and the reflectance follow from the mean electronic permittivity. The principal indices are listed lowest first, and the birefringence is their spread.", "Tensors have x along a and y in the plane of a and b, and a Born tensor is that of the atom at its site's listed position, with a row for each direction of the field. An element's sites are numbered in the structure's order.", "The listed frequencies are harmonic, at Γ and transverse, with each degenerate set given once. Stability away from Γ wasn't calculated.", "The remaining notes are on the crystal's structure and ground state.", "In our tests on oxides of divalent Mn or Ni, the gap in r²SCAN with a U was mostly too narrow, by up to 1.8 eV.", "r²SCAN+U+rVV10 can choose the wrong magnetic order, or give one to a crystal that really has none."], "values": {"static_permittivity": 3.99, "electronic_permittivity": 2.61, "ionic_permittivity": 1.39, "refractive_index": 1.61, "principal_refractive_indices": [1.58, 1.603, 1.658], "birefringence": 0.078, "reflectance_below_the_gap": 0.055, "electronic_polarisability_Å3_per_formula_unit": 12.1, "static_permittivity_tensor": [[3.77, 0, -0.24], [0, 3.97, 0], [-0.24, 0, 4.23]], "electronic_permittivity_tensor": [[2.5, 0, 0.03], [0, 2.57, 0], [0.03, 0, 2.75]], "born_charges_e": [{"site": "Ni", "mean": 2.07, "tensor": [[1.62, 0.21, -0.49], [-0.11, 2.39, -0.04], [-0.45, -0.2, 2.19]]}, {"site": "H1", "mean": 0.01, "tensor": [[0.1, -0.02, -0.04], [-0.04, -0.08, 0.04], [-0.01, -0.03, 0.02]]}, {"site": "H2", "mean": 0.12, "tensor": [[0.25, 0.04, -0.02], [0.05, 0.1, -0.06], [0.05, -0.06, 0.02]]}, {"site": "H3", "mean": 0.74, "tensor": [[1.19, -0.29, 0.46], [-0.13, 0.36, -0.02], [0.73, -0.16, 0.68]]}, {"site": "C1", "mean": 1.67, "tensor": [[1.25, 0.68, 0.13], [0.83, 1.55, -0.98], [-0.05, -1.23, 2.23]]}, {"site": "C2", "mean": 0.38, "tensor": [[-0.2, 0.23, -0.06], [0.16, 0.56, 0.43], [-0.15, 0.45, 0.77]]}, {"site": "O1", "mean": -1.5, "tensor": [[-1.1, -0.31, -0.01], [-0.18, -1.16, 0.88], [-0.34, 0.66, -2.23]]}, {"site": "O2", "mean": -1.35, "tensor": [[-1.22, 0.4, 0.11], [0.61, -1.52, -0.51], [0.45, -0.85, -1.29]]}, {"site": "O3", "mean": -1.12, "tensor": [[-1.07, 0.02, -0.31], [-0.08, -1.0, 0.31], [-0.45, 0.45, -1.29]]}], "infrared_active_frequencies_cm-1": [96, 124, 132, 141, 167, 172, 205, 214, 221, 228, 235, 253, 259, 316, 327, 384, 385, 444, 467, 542, 563, 565, 568, 716, 746, 851, 869, 961, 962, 1018, 1020, 1062, 1075, 1260, 1272, 1314, 1316, 1405, 1418, 1436, 1436, 1478, 1491, 1582, 1593, 3023, 3024, 3091, 3091, 3114, 3141], "permittivity_that_each_adds": [0.01, 0.07, 0.03, 0.05, 0.08, 0.09, 0.01, 0.03, 0.02, 0.03, 0.03, 0.23, 0.02, 0.06, 0.02, 0.05, 0.01, 0.02, 0.06, 0.01, 0.01, 0.01, 0.04, 0.06, 0.0, 0.02, 0.02, 0.0, 0.0, 0.0, 0.0, 0.02, 0.01, 0.0, 0.0, 0.03, 0.01, 0.01, 0.01, 0.01, 0.0, 0.02, 0.0, 0.04, 0.06, 0.0, 0.0, 0.0, 0.0, 0.06, 0.0], "other_optical_frequencies_cm-1": [103, 109, 132, 139, 159, 170, 196, 203, 215, 224, 231, 261, 321, 323, 427, 469, 539, 559, 563, 569, 717, 736, 875, 884, 961, 969, 1018, 1023, 1060, 1071, 1259, 1262, 1318, 1333, 1418, 1422, 1434, 1442, 1483, 1489, 1567, 1663, 3026, 3028, 3091, 3092, 3105, 3127], "highest_polar_longitudinal_frequency_cm-1": 3220}, "structure": {"cell": {"a": 4.978, "b": 6.894, "c": 8.951, "beta": 108.45}, "sites": [["Ni", "2a", 0, 0, 0], ["H", "4e", 0.2088, 0, 0.4163], ["H", "4e", 0.3472, 0.1851, 0.3234], ["H", "4e", 0.4695, 0.198, 0.0668], ["C", "4e", 0.0985, 0.7026, 0.2162], ["C", "4e", 0.1988, 0.1548, 0.3879], ["O", "4e", 0.1984, 0.617, 0.3473], ["O", "4e", 0.239, 0.6739, 0.6691], ["O", "4e", 0.265, 0.2332, 0.0289]], "relaxed_in": "r²SCAN+U+rVV10 (U = 2.4 eV on Ni)", "starting_structure": "a measured one from the Crystallography Open Database"}, "ground_state": {"method": "r²SCAN+U+rVV10", "program": "dft", "energy_above_hull_meV_per_atom": 146, "magnetic_order": "antiferromagnetic"}, "notes_on_the_results": {"notes": ["Light that passes straight through the layers has indices of 1.603 and 1.643, which differ by 0.040.", "For a field straight across the layers the static permittivity is 3.67. Of the 1.39 that the ions add to the mean permittivity, 0.23 comes from the vibration at 253 cm⁻¹ (kinetic energy 58% Ni and 32% O). The polar vibrations' mean frequency, weighted by what each adds and taken over inverse squares, is 244 cm⁻¹.", "The lowest optical vibration's kinetic energy is 51% Ni and 41% O, and the highest one's 93% H.", "The structure's symmetry forbids piezoelectricity.", "For comparison, the crystal was relaxed again and calculated wholly in PBEsol, with a U of 6.2 eV on Ni, without dispersion forces. Its volume there is 13.3% larger. Its gap on the k-mesh is then 4.19 eV. That gives a mean electronic permittivity of 2.57 and a static one of 3.88, with the lowest vibration at 60 cm⁻¹. That relaxation, and any run in PBEsol with phonons or Berry phases, count in this record's times, but not in its values.", "The remaining notes are on the crystal's structure and ground state.", "Its volume ends 10% smaller and its cell's b ends 10% shorter than in the measured structure from which it began. The calculation leaves out thermal and zero-point expansion."]}, "run_times": {"this_property": ["r²SCAN+U+rVV10 finite-difference Γ-point phonons with their ground state (34 atoms, 36 k-points, spin-polarised): 24 min on 16 vCPUs (Intel Xeon).", "r²SCAN+U+rVV10 single point with Berry-phase polarisation, 52 runs (34 atoms, 60 k-points, spin-polarised): 10 to 51 s each on 16 vCPUs, summing to 24 min.", "HSE06 single point (34 atoms, 12 k-points, spin-polarised): 29 s on 16 vCPUs (Intel Xeon).", "HSE06 DFPT permittivity and Born charges with their ground state (34 atoms, 12 k-points, further k-points of its own for the field's response, spin-polarised): 4.5 min on 32 vCPUs (Intel Xeon).", "PBEsol+U single point (34 atoms, 36 k-points, spin-polarised): 10 s on 16 vCPUs (AMD EPYC).", "PBEsol+U relaxation, 3 runs (34 atoms, spin-polarised): from 12 s (36 k-points, 2 steps) to 35 s (36 k-points, 15 steps) on 16 vCPUs (AMD EPYC), summing to 77 s.", "PBEsol+U single point with band energies, 2 runs (34 atoms, 144 k-points, spin-polarised): 26 s (bands at 14 k-points) and 39 s (bands at 113 k-points) on 16 vCPUs (AMD EPYC).", "PBEsol+U DFPT Γ-point phonons, permittivity and Born charges with their ground state (34 atoms, 36 k-points, further k-points of its own for the field's response, spin-polarised): 2.4 min on 16 vCPUs (Intel Xeon).", "Together these used 17 vCPU-hours."]}}